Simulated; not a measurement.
{"property": "core-level binding energies and their shifts (XPS)", "surface": "amorphous Al₂O₃ with 7.2 OH per nm²", "species": "ClF3 (chlorine trifluoride), adsorbed whole. 1 of its F is bonded to 1 Al of the surface.", "structure_from": "r²SCAN+rVV10 in our DFT code relaxed it, after a search with a learned potential. It's the lowest structure found in which the adsorbate stays whole, but the search also met a lower product of a reaction. In that functional it lies at -1.27 eV from the clean slab and the free adsorbate.", "series": ["Core levels after adsorption of fluorinating gases on amorphous Al₂O₃ with 7.2 OH per nm², changing the gas", "Core levels after adsorption of the compounds MF3 on amorphous Al₂O₃ with 7.2 OH per nm², changing the central atom M", "Core levels after adsorption of ClF3 on hydroxylated amorphous oxides, changing the oxide"], "slab": "The slab was cut from a glass that the learned potential PET-MAD-S 1.6 quenched from the melt, and that r²SCAN+rVV10 relaxed to zero stress. Its lower part is held, and carries three split water molecules. That potential placed the water, and annealed the slab, and r²SCAN+rVV10 then chose among several forms. Here its cell has 36 Al, 61 O, 14 H, Cl and 3 F in all, on 1.11 nm², which makes 0.90 of the added species per nm². This is one patch of 1.1 nm² of one glass, whose sites differ from each other and from other patches'. The clean face is metastable, as a rearranged form of a slab of 111 atoms lies about 1.0 eV lower in r²SCAN+rVV10.", "definition": "A binding energy is the energy that takes one electron out of that atom's core shell, with the other electrons relaxed and the nuclei held, as in the main line of an X-ray photoelectron spectrum (XPS). It counts from the clean face's vacuum level, with the substrate's own lines held where they are on the clean face, as spectra are aligned in practice. A measured spectrum counts from the sample's Fermi level, and so lies several eV lower, so it's the distances between the lines here, the substrate's included, that compare with one. A shift is this line less the other, so that a positive one is a higher binding energy. Its initial-state part is the change in the depth of the shell's Kohn–Sham level without a hole, and its final-state part is the rest, which is negative where the hole is better screened. Satellites, multiplets and vibrations are left out.", "method": "Plane-wave PAW DFT in VASP 6.6.1, in r²SCAN, HSE06 and PBEsol, all on that one structure, with a cutoff of 450 eV, real-space projectors, Gaussian smearing of 0.05 eV, the Γ point, and the Coulomb kernel cut off across the vacuum. The PAW files are Al_GW, O, H, Cl_GW and F. Each energy is the difference of two self-consistent total energies, with and without the hole (ΔSCF). The hole is spherical and has no spin, and the rest of the core is frozen. The runs have no spin. The electron leaves the slab. Our own classical correction turns the thin slab, with a hole in every cell, into a thick solid with one hole. It treats the hole as a charge in a layered dielectric (after Komsa and Pasquarello, Phys. Rev. Lett. 110, 095505, 2013), whose permittivity is the slab's own answer to a field in r²SCAN. With a hole the bands' fillings are held, with few or no empty bands, so VASP's warnings of too few bands and of their order are expected. The energy is minimised until a step gains under 3 meV, or for at most 16 steps (twice, if those still gain over 30), in PBEsol from the ground state's orbitals, and then in each other functional from the last one's. That aims at the state which grows out of the ground state, though where the hole pulls an empty level down, electrons can drift into it. Charges are Bader's, from critic2, and count the hole's own. They're only a rough guide to a shift, since a hole makes its atom's basin swell, and the border between two atoms of one element moves easily. So a species' gain of Bader electrons overstates what the hole draws from the slab, most of all where its atom is bonded to the surface. A bond here is a distance within about 0.4 Å of the sum of two covalent radii.", "scale": "The calculation gives only differences, so each functional is made to match one measured line of each element, which no shift depends on: F 1s at 694.31 eV in HF gas (as given by Beach, 1985); Cl 2p3/2 at 207.39 eV in HCl gas (as given by Beach, 1985); Al 2p3/2 at 72.7 eV from the Fermi level in aluminium (as given by Preobrajenski et al., 2021), with HSE06 made to match r²SCAN on AlCl3 gas instead; O 1s at 539.9 eV in H2O gas (as given by Ozaki et al., 2016). ", "known_errors": "Our lab check was on OH, water and small molecules on oxides, half of them on TiO₂. r²SCAN missed 14 measured shifts between two lines of one element in one sample by 0.30 eV on average, or 11% of their mean size (HSE06 by 0.31 eV and PBEsol by 0.29 eV), and by 1.1 at most, and had the right sign in 14 of the 14 of 0.2 eV or more. It missed 4 distances between lines of unlike elements by 0.34 eV on average, or 0.16% (HSE06 by 0.26 eV and PBEsol by 0.53 eV), and by 0.5 at most. That met our own marks. It had no case like this one, with such a species on this sort of substrate, so these values' errors may be larger. The scale of Al is set in a metallic crystal, and carries over to other materials less well. On such scales r²SCAN's binding energies of gases were off from measurements by -0.1 to +0.1 eV for Sn, -1.2 to -0.3 eV for Ti, -1.1 to -0.3 eV for Cr, +0.3 to +0.4 eV for Fe and +0.2 to +0.9 eV for Co (at most 0.3%), and no other element was tested. A distance between such a line and another element's has that error too, and shifts between like compounds should be surer. On the molecules by which we chose the PAW files, r²SCAN's shifts differed on average from those of all-electron PySCF, whose whole core relaxes, by 0.03 eV for F (3%; 8 molecules; 0.01 eV in the final-state part alone), 0.09 eV for Cl (3%; 7 molecules; 0.03 eV in the final-state part alone), 0.15 eV for Al (6%; 6 molecules; 0.09 eV in the final-state part alone) and 0.03 eV for O (2%; 8 molecules; 0.05 eV in the final-state part alone). In tests on a few insulators and semiconductors, a line moved by 0.03 eV on average and 0.16 at most with the holes twice as far apart, at the same coverage (21 holes, in PBEsol); by 0.03 eV on average and 0.10 at most with a thicker slab (9 holes, in PBEsol); by 0.01 eV on average and 0.08 at most with a finer k-mesh (15 holes, in PBEsol); by 0.03 eV on average and 0.13 at most with a cutoff of 600 eV and exact projectors (9 holes, in r²SCAN). Between our thin slabs of one compound, the distance of the substrate's own lines from each other varies by up to about 0.4 eV (0.7 in SrTiO₃). No shift of a surface species from a free molecule was checked against measurements, and such a one also has the error of the face's vacuum level. The lines are for this coverage, and include the field of the species in the other cells. In three PBEsol tests outside metals, a quarter of the coverage moved a line by 0.14 to 0.37 eV, or 14 to 27% of the species' change to the vacuum level. A line also depends on its structure: bonds 0.02 Å shorter moved one molecule's Hf 4f by 0.22 eV.", "substrate": {"about": "Its own lines are of a hole on one atom near the clean slab's middle, which is only 5 Å under its outermost atoms, moved by their initial-state shifts to the mean of that element's atoms there.", "binding_energy_eV": {"Al 2p3/2": {"r²SCAN": 79.2, "HSE06": 79.16, "PBEsol": 78.93}, "O 1s": {"r²SCAN": 536.03, "HSE06": 535.99, "PBEsol": 536.04}}, "standard_deviation_of_those_atoms'_levels_in_r²SCAN_eV": {"Al": 0.38, "O": 0.44}, "electronic_permittivity_in_the_slab's_middle_in_r²SCAN": 2.8, "change_of_the_vacuum_level_from_the_clean_face's_in_r²SCAN_eV": -0.17}, "lines": [{"line": "F 1s", "atom": "F1", "which_is": "F in ClF3, bonded to Cl, and to Al of the surface", "atoms_like_it_with_itself": 1, "bond_lengths_ang": {"Cl": [1.91], "surface Al": [2.12]}, "height_over_the_clean_face's_outermost_heavy_atom_ang": -1.6, "binding_energy_eV": {"r²SCAN": 689.8, "HSE06": 689.65, "PBEsol": 689.8}, "shifts": [{"from": "free ClF3's F bonded to Cl (the one at 692.36 eV in r²SCAN, 1.71 Å from its heavy neighbour)", "eV": {"r²SCAN": -2.55, "HSE06": -2.58, "PBEsol": -2.64}, "initial-state_part_in_r²SCAN_eV": -1.0, "final-state_part_in_r²SCAN_eV": -1.55}], "in_r²SCAN": {"bader_charge_without_and_with_the_hole_e": [-0.64, -0.01], "species'_gain_of_bader_electrons_with_the_hole": 0.19, "correction_for_the_hole's_images_already_included_eV": 2.82}}, {"line": "Cl 2p3/2", "atom": "Cl2", "which_is": "Cl in ClF3, bonded to 3 F", "atoms_like_it_with_itself": 1, "bond_lengths_ang": {"F": [1.71, 1.71, 1.91]}, "height_over_the_clean_face's_outermost_heavy_atom_ang": 0.0, "rerun": "So r²SCAN and HSE06 were run again from r²SCAN's own ground state, which stops sooner, with less of that transfer, and those are the values here. Where a transfer is real, the first value may be the better one. PBEsol's correction for the images takes the new dipole too. At first r²SCAN gave 209.12 eV.", "doubt": "Its energy was slow to settle, probably as electrons drifted into a level that the hole pulls down. So every functional's value may include some or all of that transfer, and a measured line may be split, or lie higher. The functionals differ by over 1 eV, which is far more than usual.", "binding_energy_eV": {"r²SCAN": 209.46, "HSE06": 210.15, "PBEsol": 209.1}, "shifts": [{"from": "free ClF3's Cl bonded to 3 F", "eV": {"r²SCAN": -3.33, "HSE06": -2.96, "PBEsol": -3.47}, "initial-state_part_in_r²SCAN_eV": -0.87, "final-state_part_in_r²SCAN_eV": -2.46}], "in_r²SCAN": {"bader_charge_without_and_with_the_hole_e": [1.2, 1.14], "species'_gain_of_bader_electrons_with_the_hole": 0.64, "correction_for_the_hole's_images_already_included_eV": 2.75}}, {"line": "F 1s", "atom": "F3", "which_is": "F in ClF3, bonded to Cl", "atoms_like_it_with_itself": 2, "bond_lengths_ang": {"Cl": [1.71]}, "height_over_the_clean_face's_outermost_heavy_atom_ang": 1.4, "rerun": "So r²SCAN and HSE06 were run again from r²SCAN's own ground state, which stops sooner, with less of that transfer, and those are the values here. Where a transfer is real, the first value may be the better one. PBEsol's correction for the images takes the new dipole too. At first r²SCAN gave 690.51 eV.", "doubt": "Its energy was slow to settle, probably as electrons drifted into a level that the hole pulls down. So every functional's value may include some or all of that transfer, and a measured line may be split, or lie higher. ", "binding_energy_eV": {"r²SCAN": 690.78, "HSE06": 690.9, "PBEsol": 690.66}, "shifts": [{"from": "free ClF3's F bonded to Cl (the mean of 2 such atoms, at 693.56 eV in r²SCAN, which lie from 692.35 to 694.77)", "eV": {"r²SCAN": -2.78, "HSE06": -2.65, "PBEsol": -2.88}, "initial-state_part_in_r²SCAN_eV": -0.87, "final-state_part_in_r²SCAN_eV": -1.91}], "in_r²SCAN": {"bader_charge_without_and_with_the_hole_e": [-0.45, 0.1], "species'_gain_of_bader_electrons_with_the_hole": 0.37, "range_of_the_like_atoms'_initial-state_shifts_from_this_one_eV": [0.0, 0.13], "correction_for_the_hole's_images_already_included_eV": 2.92}}, {"line": "Al 2p3/2", "atom": "Al4", "which_is": "surface Al bonded to 5 O, and to F of the species", "atoms_like_it_with_itself": 1, "bond_lengths_ang": {"O": [1.77, 1.85, 1.89, 1.89, 1.95], "species F": [2.12]}, "height_over_the_clean_face's_outermost_heavy_atom_ang": -3.5, "binding_energy_eV": {"r²SCAN": 79.3, "HSE06": 79.25, "PBEsol": 79.03}, "shifts": [{"from": "the substrate's own line", "eV": {"r²SCAN": 0.1, "HSE06": 0.09, "PBEsol": 0.09}, "initial-state_part_in_r²SCAN_eV": 0.03, "final-state_part_in_r²SCAN_eV": 0.07}], "in_r²SCAN": {"bader_charge_without_and_with_the_hole_e": [2.52, 3.0], "correction_for_the_hole's_images_already_included_eV": 2.59}}], "agreement_of_the_functionals": {"shifts_whose_sign_they_agree_on": 3, "shifts_whose_sign_they_disagree_on": 0, "other_shifts_within_0.1_eV_of_zero_in_one_or_more": 1, "their_mean_span": "0.21 eV, or 10% of the shifts' mean size"}, "clean_face's_top_atoms'_binding_energies_in_r²SCAN_eV": ["Al bonded to 5 O, 1.4 Å deep: 79.40", "Al bonded to 5 O, 3.2 Å deep: 79.84", "Al bonded to 6 O, 2.8 Å deep: 79.67", "Al bonded to 4 O, 3.0 Å deep: 79.31"], "structure": {"about": "In Å, with z along the outward normal. The atoms with lines are numbered, and the rest of the species and the slab's nearest atoms follow.", "cell_ang": [[10.363, 0.0, 0.0], [-0.074, 10.699, 0.0], [0.0, 0.0, 23.0]], "atoms": ["F1 0.00 0.00 0.00", "Cl2 0.25 1.05 1.57", "F3 0.46 2.00 2.98", "Al4 -0.97 0.26 -1.87", "F 1.89 0.57 1.60", "O -0.47 -1.42 -2.15", "O -1.21 2.00 -1.31", "O -2.02 0.41 -3.43", "O -2.49 -0.02 -0.80", "O 0.87 0.54 -2.46", "O -1.75 1.66 1.54", "H -0.25 2.35 -1.01", "H 2.23 -1.28 0.10", "H -1.65 2.56 1.88", "Al 1.19 -1.22 -2.99", "Al -2.74 1.58 0.02", "O 2.38 -1.54 -0.83", "Al -1.65 -2.47 -2.78", "Al -1.21 -0.33 -4.94", "O 1.13 2.81 -0.91", "H -0.62 -3.09 0.33", "Al 2.03 1.67 -1.88", "O 3.62 1.00 -1.19", "Al -3.74 0.90 -3.58", "Al -2.16 3.46 -1.89", "O 0.57 -0.98 -4.72", "H -5.05 0.95 1.08", "O -1.76 -2.01 -4.43", "Al -3.76 -0.98 -0.06"]}, "run_times": ["the ground state of a slab in VASP, in PBEsol and then r²SCAN and then HSE06, with its answer to a field (115 atoms): 478 s on 16 vCPUs (Intel Xeon).", "a core hole of a slab in VASP, in PBEsol and then r²SCAN and then HSE06, 4 runs (115 atoms): 489 to 824 s each on 16 vCPUs (AMD EPYC, Intel Xeon).", "a core hole of a slab in VASP, in r²SCAN and then HSE06, 2 runs (115 atoms): 441 to 1,101 s each on 16 vCPUs (AMD EPYC)."]}